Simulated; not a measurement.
{"formula": "Bi4Si3O12", "space_group": "I-43d", "property": "the elastic constants, and the bulk, shear and Young's moduli", "method": {"name": "small strains, starting from the crystal as relaxed in r²SCAN", "program": "VASP 6.6.1", "run_in": "r²SCAN", "as_run": ["VASP strained the relaxed crystal, in r²SCAN."], "in_general": "The cell is strained slightly along each independent direction, its atoms are relaxed, and the elastic constants are read from the stresses, in the ground state's own method and magnetic order. The moduli are Hill's means for a dense polycrystal at 0 K. They say how a perfect crystal gives at first, and nothing of when it yields or breaks. Our DFT code, VASP or ABINIT gives the forces and stresses, and our own scripts fit the constants to them. Outside our DFT code they also relax the atoms, and they correct VASP's stress for its cutoff."}, "notes": ["VASP strained the relaxed crystal, in r²SCAN."], "structure": {"cell": {"a": 10.309}, "sites": [["Bi", "16c", 0.0835, 0.0835, 0.0835], ["Si", "12a", 0.375, 0, 0.25], ["O", "48e", 0.0381, 0.1179, 0.6902]], "relaxed_in": "r²SCAN", "starting_structure": "a measured one from the Crystallography Open Database"}, "values": {"bulk_modulus_in_GPa": 66, "shear_modulus_in_GPa": 56, "Young's_modulus_in_GPa": 131}, "notes_on_the_results": {"notes": ["Elastic constants in GPa (atoms relaxed under strains of about 1%): C₁₁ = 145, C₁₂ = 26.4, C₄₄ = 53.8.", "A polycrystal, by Hill's mean: bulk modulus 66.1 GPa, shear modulus 56.0 GPa, Young's modulus 131 GPa, Poisson's ratio 0.17."]}, "run_times": {"this_calculation": ["The learned potential PET-OMat, finite-difference Hessian to precondition DFT's relaxation, 3 runs (38 atoms): 5 to 9 s each on 4 vCPUs (AMD EPYC), summing to 23 s.", "VASP, r²SCAN relaxation in a fixed cell for the elastic constants, 3 runs (38 atoms, 32 k-points): from 12 min (2 steps) to 41 min (5 steps) on 16 vCPUs, summing to 90 min.", "Together these used 24 vCPU-hours."]}}